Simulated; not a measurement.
{"formula": "KRh2As2", "space_group": "I4/mmm", "property": "relaxed structure and formation energy", "method": {"name": "r²SCAN", "program": "dft", "known_error": "On compounds other than oxides and halides in our tests, it missed measured formation enthalpies by 0.06 eV per atom and volumes by 1.6% on average. Its competing phases and elements may have used any of our builds. Put on one zero, their energies agreed within 0.13 meV per atom in nine of ten, but about one magnetic run in fifty ended in another state."}, "notes": ["A learned potential took the relaxation's first steps, and DFT finished it. No distortion of lower symmetry was looked for, except any that an order of spins or orbitals brings, so the crystal may be unstable against one.", "The hull is built from a list of measured and predicted phases of these elements, in the same method. Most of those were relaxed by a learned potential and then loosely by DFT, which in a few left the potential's cell as it was.", "In our tests the cohesive energies of 22 transition metals missed by 0.4 eV per atom on average, and a compound carries its elements' errors in proportion.", "The states at the Fermi level are averaged over about 0.1 eV.", "The formation energy is relative to bcc K, fcc Rh and black As (not its usual form).", "Our list of phases has no other structure of this formula, so none was compared."], "structure": {"cell": {"a": 3.997, "c": 13.425}, "sites": [["K", "2a", 0, 0, 0], ["Rh", "4d", 0, 0.5, 0.25], ["As", "4e", 0, 0, 0.3524]], "relaxed_in": "r²SCAN", "before_relaxation": {"source": "a calculated one from the Materials Project", "space_group": "I4/mmm", "cell": {"a": 4.006, "c": 13.402}, "sites": [["K", "2a", 0, 0, 0], ["Rh", "4d", 0, 0.5, 0.25], ["As", "4e", 0, 0, 0.3523]]}}, "values": {"formation_energy_eV_per_atom": -0.708, "energy_above_hull_meV_per_atom": 0, "cohesive_energy_eV_per_atom": 4.2, "band_gap_eV": 0.0, "states_at_fermi_level_per_eV_per_atom": 0.29, "unenhanced_sommerfeld_coefficient_mJ_per_K2_per_mol_of_atoms": 0.69, "density_g_per_cm3": 6.11, "volume_Å3_per_atom": 21.45, "magnetic_order": "none", "dimensions_of_bonding": 3, "is_polar": false, "nearest_neighbours_Å": {"Rh–As": 2.43, "K–As": 3.45}, "neighbours": {"K": "8 As at 3.45 Å [KAs₈ cube]", "Rh": "4 As at 2.43 Å and 4 Rh at 2.83 Å [RhAs₄ tetrahedron]", "As": "4 Rh at 2.43 Å and 4 K at 3.45 Å"}, "shortest_distances_of_other_pairs_Å": {"K–Rh": 3.91, "K–K": 4.0}, "lowest_mixture_of_other_formulas": [{"formula": "KRhAs", "space_group": "P4/nmm", "share_of_atoms": 0.6, "formation_energy_eV_per_atom": -0.612, "structure_is_from": "OQMD"}, {"formula": "RhAs2", "space_group": "P2_1/c", "share_of_atoms": 0.2, "formation_energy_eV_per_atom": -0.568, "structure_is_from": "the Materials Project"}, {"formula": "Rh2As", "space_group": "Fm-3m", "share_of_atoms": 0.2, "formation_energy_eV_per_atom": -0.525, "structure_is_from": "the Materials Project"}], "energy_above_that_mixture_meV_per_atom": -123}, "notes_on_the_results": {"notes": ["Through its 4 As, Rh shares edges with 4 Rh, and corners with 4 Rh (Rh–As–Rh 111°). That count leaves out K.", "The relaxed crystal is itself among the listed phases, one from the Materials Project, and the Materials Project or the COD lists a sample in its space group.", "No lower state came from starting with parallel spins."]}, "run_times": {"relaxation_and_ground_state": ["r²SCAN single point, 5 runs (5 atoms): from 10 s (100 k-points, spin-polarised) to 20 s (800 k-points) on 4 vCPUs, summing to 80 s.", "r²SCAN relaxation (5 atoms, 400 k-points, 4 steps): 13 s on 4 vCPUs (AMD EPYC).", "r²SCAN single point with band energies (5 atoms, 400 k-points, bands at 184 k-points): 27 s on 4 vCPUs (Intel Xeon).", "Together these used 8.0 vCPU-minutes."]}}